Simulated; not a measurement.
{"material": "amorphous Sc₀.₆Si₀.₄O₁.₇ on 4H-SiC", "family": "amorphous insulators on GaN and silicon carbide", "design": {"channel": "4H-SiC", "host": "Sc", "guest": "Si", "share": 0.4, "nitrogen": 0}, "what": "one cell of amorphous Sc₀.₆Si₀.₄O₁.₇", "formula": "Sc24O68Si16", "method": "Quenched from the melt with the learned potential PET-MAD, which also gave the vibrations, and relaxed with its cell in r²SCAN (our DFT code). The gap with vibrations is from one snapshot, so its difference from the gap at rest is noisy. A gap is at Γ. It passes over one filled level for every 20 anions, and up to as many empty ones that are spread over fewer than ten atoms. The optical permittivity is from r²SCAN in VASP.", "check_against_measurements": {"summary": "Barriers for holes were compared with 18 photoemission values from three groups, mostly of simple oxides on GaN. A change of insulator within one group's values was 0.63 eV off, against 1.03 eV for predicting no change, but among the metal oxides alone it was hardly better than predicting no change. Barriers for electrons failed the same check (1.6 eV off, no better than no change), and oxynitrides, the interface's own dipole and the other properties are unchecked.", "properties": {"barrier for holes": {"bar": "missed, with an error in a change of 0.63 eV, where 0.5 was allowed and predicting no change gives 1.03", "least_change_taken_as_resolved": "0.65 eV"}}, "failed": {"barrier for electrons": "an error in a change of 1.63 eV, against a bar of 0.50 and 1.60 for predicting no change"}}, "known_limit": "Against 12 measured cases on GaN and SiC, ten of this method's conduction edges were within about 0.8 eV, as often high as low. MgO's was about 3 eV too low, and that of an oxide of Al and Ti 1.5 eV too high. So a change in the barrier for electrons between insulators was no better than predicting none.", "caveats": ["By our own rule, a cell is partly crystallised if its cations' strongest Bragg peak is over half a perfect crystal's. Glassy ones have 0.15 to 0.4 of it, and some lie between.", "The hybrid's gaps of these glasses can miss those of real films by about 2 eV either way. Silica's is 9.9 eV against a measured 8.9 (Afanas'ev and Stesmans, 2000), and MgO's barriers on GaN are 2.3 eV for holes and 0.1 for electrons, against a measured 1.2 and 2.8 (Supardan and colleagues, 2019)."], "quench_ps": 14.1, "partly_crystallised": false, "density_g_cm3": 3.14, "optical_permittivity_zz": 3.281, "gap_ev": {"r2scan": 4.705, "hse06": 6.052, "dielectric_dependent_pbe0": 7.325, "dielectric_dependent_pbe0_with_vibrations": 7.374}, "cations": {"Sc": {"anions_around": 6.042, "median_bond_angstrom": 2.121}, "Si": {"anions_around": 4.0, "median_bond_angstrom": 1.633}}, "largest_force_left_ev_angstrom": 0.044, "structure_from_learned_potential": {"lattice_angstrom": [[11.187, 0.0, 0.0], [0.0, 11.187, 0.0], [0.0, 0.0, 11.187]], "sites_fractional": [["Sc", 0.8229, 0.5755, 0.8271], ["O", 0.7543, 0.6785, 0.6812], ["O", 0.1894, 0.1943, 0.0685], ["Sc", 0.7986, 0.2346, 0.9431], ["Si", 0.8453, 0.9225, 0.1964], ["O", 0.8863, 0.6424, 0.3173], ["O", 0.6034, 0.8727, 0.8671], ["Si", 0.6534, 0.4444, 0.2115], ["O", 0.4935, 0.834, 0.2979], ["O", 0.689, 0.9115, 0.4352], ["O", 0.1763, 0.6983, 0.9801], ["O", 0.1355, 0.485, 0.9767], ["O", 0.6472, 0.3347, 0.3063], ["O", 0.8725, 0.2339, 0.7504], ["Si", 0.5722, 0.9395, 0.3615], ["Sc", 0.3058, 0.8694, 0.3773], ["Si", 0.4165, 0.4333, 0.1316], ["O", 0.9909, 0.331, 0.1373], ["Sc", 0.1354, 0.1757, 0.5157], ["Sc", 0.1604, 0.4474, 0.6456], ["O", 0.5554, 0.3828, 0.1136], ["Sc", 0.5969, 0.1898, 0.1592], ["Sc", 0.3154, 0.5502, 0.9115], ["Si", 0.4671, 0.1204, 0.5073], ["O", 0.8131, 0.0447, 0.269], ["O", 0.9815, 0.655, 0.8684], ["O", 0.4319, 0.4102, 0.8271], ["Si", 0.1905, 0.611, 0.3663], ["O", 0.4986, 0.7932, 0.0654], ["O", 0.896, 0.3935, 0.9089], ["O", 0.5733, 0.0554, 0.0158], ["O", 0.4453, 0.2488, 0.4411], ["Sc", 0.9564, 0.0632, 0.7639], ["Sc", 0.6211, 0.3359, 0.4869], ["O", 0.3115, 0.8154, 0.5458], ["Si", 0.0601, 0.6097, 0.9854], ["O", 0.9537, 0.1522, 0.4348], ["O", 0.4049, 0.1562, 0.1313], ["O", 0.2263, 0.5265, 0.4822], ["Si", 0.9113, 0.2897, 0.4786], ["Sc", 0.457, 0.6781, 0.2112], ["O", 0.6082, 0.1326, 0.5317], ["Sc", 0.2432, 0.9597, 0.6245], ["Sc", 0.4589, 0.9595, 0.1345], ["Si", 0.6355, 0.5986, 0.6365], ["Si", 0.6143, 0.0196, 0.8813], ["O", 0.3387, 0.1746, 0.8886], ["Sc", 0.7013, 0.1585, 0.6848], ["O", 0.1299, 0.5217, 0.2735], ["O", 0.037, 0.0818, 0.1801], ["Si", 0.9564, 0.7503, 0.38], ["Sc", 0.3599, 0.715, 0.6912], ["Sc", 0.207, 0.1044, 0.2409], ["O", 0.0978, 0.7205, 0.4032], ["Sc", 0.8334, 0.8389, 0.6629], ["O", 0.9582, 0.8834, 0.7742], ["O", 0.3368, 0.3598, 0.0366], ["O", 0.2985, 0.9539, 0.2118], ["O", 0.2541, 0.5732, 0.7413], ["O", 0.3886, 0.4356, 0.2709], ["O", 0.6078, 0.5823, 0.2337], ["O", 0.1989, 0.2427, 0.3558], ["O", 0.2484, 0.8496, 0.7642], ["O", 0.4547, 0.9932, 0.4365], ["O", 0.7834, 0.2809, 0.5431], ["O", 0.5205, 0.6805, 0.6273], ["O", 0.7635, 0.2145, 0.1135], ["O", 0.1163, 0.9617, 0.9717], ["O", 0.7822, 0.4727, 0.156], ["O", 0.9067, 0.4795, 0.6992], ["Si", 0.9434, 0.361, 0.7704], ["O", 0.5605, 0.3094, 0.6721], ["O", 0.577, 0.0391, 0.2542], ["Si", 0.5599, 0.7488, 0.9376], ["Si", 0.0167, 0.0343, 0.0418], ["O", 0.5487, 0.0904, 0.7732], ["O", 0.4496, 0.6837, 0.8646], ["O", 0.1989, 0.0128, 0.4362], ["O", 0.959, 0.6142, 0.0903], ["O", 0.9451, 0.8723, 0.2966], ["O", 0.7428, 0.825, 0.1816], ["O", 0.4028, 0.5666, 0.078], ["O", 0.7525, 0.0684, 0.857], ["O", 0.6425, 0.5054, 0.5279], ["O", 0.0287, 0.331, 0.5524], ["O", 0.8242, 0.0194, 0.6271], ["Sc", 0.9628, 0.4842, 0.2319], ["Sc", 0.0749, 0.3165, 0.9874], ["O", 0.9103, 0.8153, 0.5048], ["O", 0.3681, 0.0996, 0.6131], ["O", 0.2662, 0.3139, 0.6023], ["O", 0.684, 0.6697, 0.9656], ["Sc", 0.3064, 0.366, 0.4126], ["O", 0.0863, 0.341, 0.7877], ["Sc", 0.109, 0.8222, 0.8658], ["Sc", 0.3906, 0.235, 0.7358], ["Si", 0.3246, 0.2133, 0.0242], ["Sc", 0.9041, 0.2082, 0.2336], ["O", 0.9734, 0.1443, 0.9513], ["O", 0.6522, 0.3117, 0.8818], ["O", 0.1021, 0.0737, 0.6638], ["O", 0.9013, 0.9457, 0.0648], ["Sc", 0.7739, 0.6582, 0.1366], ["O", 0.3046, 0.6875, 0.3144], ["O", 0.8993, 0.3556, 0.3509], ["Si", 0.5715, 0.3918, 0.7946], ["Sc", 0.8517, 0.9902, 0.4419], ["O", 0.6434, 0.5145, 0.764]]}, "structure_after_r2scan": {"lattice_angstrom": [[10.902, -0.01, 0.051], [-0.01, 11.231, -0.144], [0.051, -0.144, 11.303]], "sites_fractional": [["Sc", 0.8282, 0.5728, 0.8308], ["O", 0.7661, 0.6683, 0.6846], ["O", 0.1918, 0.1808, 0.0487], ["Sc", 0.7995, 0.2364, 0.9419], ["Si", 0.8433, 0.9238, 0.1967], ["O", 0.8771, 0.6424, 0.3199], ["O", 0.6323, 0.8563, 0.8723], ["Si", 0.6512, 0.4405, 0.211], ["O", 0.4871, 0.8366, 0.2971], ["O", 0.6804, 0.9158, 0.4338], ["O", 0.1809, 0.7067, 0.9843], ["O", 0.1378, 0.4927, 0.9799], ["O", 0.6428, 0.3322, 0.3031], ["O", 0.8814, 0.2337, 0.751], ["Si", 0.5631, 0.9451, 0.3602], ["Sc", 0.2942, 0.8732, 0.3804], ["Si", 0.4108, 0.4311, 0.1287], ["O", 0.9993, 0.3306, 0.1422], ["Sc", 0.132, 0.1704, 0.5159], ["Sc", 0.1425, 0.4658, 0.6429], ["O", 0.5539, 0.3798, 0.1102], ["Sc", 0.5966, 0.1872, 0.1607], ["Sc", 0.3156, 0.5652, 0.9102], ["Si", 0.4615, 0.1309, 0.5078], ["O", 0.8112, 0.0465, 0.2707], ["O", 0.9788, 0.6609, 0.8838], ["O", 0.4262, 0.4203, 0.8311], ["Si", 0.1888, 0.6139, 0.3734], ["O", 0.5063, 0.7862, 0.0661], ["O", 0.8996, 0.3952, 0.9082], ["O", 0.5753, 0.0437, 0.0097], ["O", 0.439, 0.2556, 0.4399], ["Sc", 0.9588, 0.0602, 0.7702], ["Sc", 0.6171, 0.3345, 0.4857], ["O", 0.3196, 0.8188, 0.545], ["Si", 0.0631, 0.617, 0.9956], ["O", 0.9495, 0.1526, 0.4371], ["O", 0.4046, 0.1527, 0.1223], ["O", 0.2276, 0.541, 0.491], ["Si", 0.9076, 0.2907, 0.4801], ["Sc", 0.4556, 0.6775, 0.2122], ["O", 0.6075, 0.139, 0.5274], ["Sc", 0.2491, 0.9649, 0.631], ["Sc", 0.4601, 0.9529, 0.1298], ["Si", 0.643, 0.5921, 0.6381], ["Si", 0.6301, 0.0041, 0.8798], ["O", 0.357, 0.1775, 0.8759], ["Sc", 0.6968, 0.1548, 0.6869], ["O", 0.1315, 0.5107, 0.291], ["O", 0.0411, 0.0838, 0.1763], ["Si", 0.9478, 0.753, 0.3801], ["Sc", 0.3601, 0.7163, 0.6843], ["Sc", 0.2183, 0.1146, 0.2204], ["O", 0.0917, 0.7228, 0.4049], ["Sc", 0.8221, 0.8409, 0.664], ["O", 0.9593, 0.8777, 0.7635], ["O", 0.3288, 0.3531, 0.0374], ["O", 0.2964, 0.9564, 0.2135], ["O", 0.2451, 0.5832, 0.7433], ["O", 0.3829, 0.4325, 0.2669], ["O", 0.6062, 0.5787, 0.2353], ["O", 0.1975, 0.2328, 0.3544], ["O", 0.2525, 0.849, 0.7629], ["O", 0.4442, 0.0042, 0.4344], ["O", 0.7802, 0.286, 0.5507], ["O", 0.5289, 0.6781, 0.6313], ["O", 0.7649, 0.2139, 0.1114], ["O", 0.1079, 0.9641, 0.9572], ["O", 0.7841, 0.4681, 0.1568], ["O", 0.9439, 0.481, 0.7079], ["Si", 0.9587, 0.3563, 0.7755], ["O", 0.5375, 0.3086, 0.6688], ["O", 0.5722, 0.0387, 0.2516], ["Si", 0.5713, 0.7402, 0.9396], ["Si", 0.015, 0.0389, 0.0386], ["O", 0.569, 0.0501, 0.7602], ["O", 0.4558, 0.6839, 0.8647], ["O", 0.1894, 0.0034, 0.4568], ["O", 0.9656, 0.6174, 0.1045], ["O", 0.9428, 0.8713, 0.2956], ["O", 0.7408, 0.8236, 0.18], ["O", 0.3997, 0.5638, 0.0786], ["O", 0.7672, 0.0661, 0.8635], ["O", 0.6489, 0.503, 0.5257], ["O", 0.0283, 0.3331, 0.5495], ["O", 0.823, 0.0203, 0.6285], ["Sc", 0.9614, 0.4812, 0.2379], ["Sc", 0.0849, 0.3209, 0.9914], ["O", 0.8976, 0.8177, 0.5028], ["O", 0.3637, 0.1169, 0.6161], ["O", 0.2547, 0.3302, 0.5913], ["O", 0.6919, 0.6542, 0.9674], ["Sc", 0.2925, 0.3708, 0.4087], ["O", 0.1051, 0.3342, 0.794], ["Sc", 0.1076, 0.8174, 0.8602], ["Sc", 0.3526, 0.2668, 0.7272], ["Si", 0.3314, 0.2081, 0.0103], ["Sc", 0.9057, 0.2071, 0.2342], ["O", 0.9739, 0.1512, 0.9551], ["O", 0.6484, 0.2986, 0.8654], ["O", 0.1074, 0.0826, 0.6722], ["O", 0.8981, 0.95, 0.066], ["Sc", 0.7756, 0.655, 0.1438], ["O", 0.3004, 0.689, 0.314], ["O", 0.8949, 0.3534, 0.3532], ["Si", 0.5652, 0.387, 0.7905], ["Sc", 0.8456, 0.9924, 0.4447], ["O", 0.6485, 0.504, 0.7594]]}, "run_times": ["r²SCAN and HSE06 on the channel's crystal in our DFT code (8 atoms): 8 s on 16 vCPUs (Intel Xeon).", "melt, quench and vibrations of the glass with PET-MAD, 6 runs (108 atoms): 976 to 2,361 s each on 4 vCPUs (AMD EPYC, Intel Xeon).", "r²SCAN relaxation of the glass in our DFT code, 6 runs (108 atoms): 105 to 557 s each on 16 vCPUs (AMD EPYC, Intel Xeon).", "levels of the glass in our DFT code, once with HSE06 and twice with dielectric-dependent PBE0, 6 runs (108 atoms): 223 to 431 s each on 16 vCPUs (AMD EPYC).", "melt and quench of the insulator on the channel with PET-MAD, 10 runs (288 atoms): 1,111 to 1,510 s each on 16 vCPUs (AMD EPYC).", "r²SCAN relaxation of the stack in our DFT code, 10 runs (384 atoms): 168 to 946 s each on 16 vCPUs (AMD EPYC, Intel Xeon)."]}